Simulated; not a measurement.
{"material": "amorphous SiO₂/largely crystalline HfO₂ with an oxide layer of 75% Eu and 25% U", "family": "dipole layers between amorphous silica and largely crystalline hafnia", "design": {"dopant": "Eu", "codopant": "U", "share": 25}, "added_cations_1e14_per_cm2": {"Eu": 5.44, "U": 1.81}, "method": "Learned potentials made this structure. NEP89 quenched the two films, and PET-MAD relaxed them, and then, with every mass set to 25 u, melted the middle of the stack at 5000 K, held it at 3200 K for 4.5 ps, cooled it to 1400 K in 9 ps and then to 100 K, and relaxed it. r²SCAN in VASP at 420 eV (PAW, Γ point, dipole correction) then relaxed it for up to 12 steps, towards 0.12 eV/Å. Atoms tagged 0 stayed where the potentials put them, and those tagged 2 moved as one body. A threshold shift is the vacuum step of a blank, which is the same stack with a layer of HfO₂, less this stack's. The learned potential is poor for open 4f shells, so it melted Y in place of Eu, and only the DFT relaxation tells the two apart. There Eu is trivalent, with its 4f electrons held in the core, so their levels are left out of the gap. Our DFT code has no PAW file of Eu, Gd or Yb with 4f in the core, so VASP calculated these cells. The undoped ones are our DFT code's.", "check_against_measurements": "This method missed its check: for six elements, differences between mean shifts were 0.32 V off, where 0.25 was allowed and predicting no change gives 0.44. That supports a large change's direction, and not its size. The other quantities are unchecked. No measured shift was compared for Eu. No measured shift was compared for U.", "limits": "There is no silicon channel, gate metal or fixed charge, and the layer was put at the interface by hand. The potentials have no explicit long-range electrostatics. PET-MAD's energies favour large dipoles more than r²SCAN's do, so it probably exaggerates differences between layers. The slab's free faces can set its gap. The melt's height is fixed by an assumed volume for each oxide, which the added thickness mostly repeats.", "note": "This is one small glass. Its step scatters from glass to glass by 0.6 to 1.2 V, depending on the layer, so only the mean of many is a prediction. A state's shares are of its weight inside VASP's PAW spheres, and another division would give other shares.", "zero_of_the_shifts": "The blank only adds HfO₂ to HfO₂, which should shift nothing, yet its vacuum step lies 0.26 ± 0.05 V from that of the stack with no layer, for an unknown cause. So the zero of these shifts is unsure by about that much, and those from the blank were mostly more negative than the measured ones.", "threshold_shift_of_all_cells_V": {"mean": -0.337, "standard_error": 0.071, "cells": 123, "mean_from_the_stack_with_no_layer": -0.099}, "r2SCAN": {"vacuum_step_hafnia_less_silica_eV": -0.487, "slab_gap_eV": 0.881, "highest_filled_state_shares": {"O": 0.91, "Si": 0.0, "Hf": 0.06, "Eu": 0.03, "U": 0.0}, "lowest_empty_state_shares": {"O": 0.01, "Si": 0.0, "Hf": 0.0, "Eu": 0.0, "U": 0.99}, "threshold_shift_V": -0.519, "largest_force_left_eV_per_angstrom": 0.722, "dopants": {"Eu": {"effective_coordination_number": 4.94, "oxygen_bond_angstrom": 2.291, "share_of_its_oxygens_on_Si": 0.37, "share_of_its_oxygens_on_Hf": 0.59}, "U": {"effective_coordination_number": 5.43, "oxygen_bond_angstrom": 2.074, "share_of_its_oxygens_on_Si": 0.33, "share_of_its_oxygens_on_Hf": 0.5}}, "Si_O_Si_bridges": 41, "oxygens_on_one_Si": 14, "O_O_bonds": 0}, "structure_from_the_learned_potentials": {"cell_angstrom": [10.5, 10.5, 30.0], "elements": "O Si O Si O O O O O O Si O Si O O O O Si O Si O O O Si O O Si O O O O Si Si Si O O Si O Si O O O O O O O Si Si Si O Si O Si Si O Si O O O O Si O Si Si O O O O O O Si O O Hf O O Hf Hf Hf Hf O Hf O O Hf O Hf Hf Hf Hf O Hf O O O Hf O O Hf Hf O O O O O O O O O O O Hf Hf O O O O O Hf O Hf Hf O Hf Hf O O O Hf O O O O O O O Hf O O O O O O O O Eu Eu O O Eu O O O O Eu Eu O Eu O U O O U O O O O", "tags": "01110011101001001010010001100110000011100011000111010000011110111111101121121222211212222111122112211222212212121121222121121112222112111112121111111111111111111111111", "positions_angstrom": [[3.092, 1.121, 7.785], [1.723, 10.488, 11.562], [5.334, 6.207, 9.904], [6.326, 7.234, 10.667], [2.183, 6.984, 5.994], [3.866, 6.94, 8.034], [1.812, 2.49, 9.638], [7.718, 6.552, 11.087], [4.149, 3.075, 10.708], [9.058, 6.115, 8.703], [4.905, 7.054, 13.358], [5.565, 9.463, 7.627], [1.804, 0.98, 8.75], [10.436, 6.411, 10.806], [3.583, 2.873, 5.971], [0.832, 9.074, 6.632], [8.741, 1.024, 10.031], [8.568, 6.41, 7.193], [1.883, 10.406, 9.942], [7.041, 9.083, 8.188], [3.903, 4.361, 8.268], [5.521, 7.737, 12.006], [1.005, 6.893, 8.305], [4.42, 4.039, 6.754], [9.868, 6.897, 6.303], [9.39, 5.328, 12.824], [5.293, 2.099, 11.343], [9.535, 0.22, 5.624], [8.294, 2.97, 8.254], [2.274, 1.135, 12.555], [3.737, 8.047, 13.983], [8.001, 0.454, 6.157], [0.483, 0.132, 6.359], [3.167, 1.306, 6.18], [6.786, 10.088, 5.419], [8.024, 4.979, 6.57], [2.493, 5.264, 12.961], [9.742, 8.596, 9.617], [9.19, 6.573, 11.861], [7.524, 7.674, 7.434], [7.779, 2.079, 5.978], [0.487, 0.898, 7.806], [6.823, 8.638, 9.79], [9.399, 2.722, 13.339], [7.997, 10.326, 7.686], [5.934, 3.531, 6.96], [3.774, 6.914, 6.39], [8.115, 2.55, 9.867], [2.647, 3.603, 10.543], [6.009, 6.702, 14.456], [7.532, 3.424, 6.902], [2.096, 5.028, 14.483], [3.947, 5.738, 9.141], [5.308, 9.598, 6.03], [4.627, 8.132, 5.678], [0.841, 7.464, 6.781], [4.285, 0.281, 5.612], [6.581, 2.449, 10.39], [4.924, 0.533, 11.307], [0.154, 10.493, 11.972], [8.685, 3.864, 12.493], [4.343, 5.45, 5.926], [10.246, 7.019, 9.354], [2.298, 3.86, 15.594], [8.889, 3.569, 10.857], [1.866, 6.719, 12.634], [2.068, 3.984, 12.057], [2.771, 5.252, 10.137], [7.154, 4.117, 12.825], [1.712, 0.873, 5.547], [2.172, 8.13, 13.346], [1.77, 4.496, 16.978], [3.763, 3.063, 22.574], [6.703, 8.503, 18.785], [10.291, 8.457, 20.37], [8.963, 8.31, 24.529], [1.4, 7.99, 19.228], [10.26, 3.059, 24.157], [2.349, 8.311, 23.056], [5.012, 3.059, 24.159], [6.484, 10.059, 22.767], [6.518, 1.418, 19.214], [5.012, 10.423, 18.52], [9.012, 6.558, 22.571], [9.208, 10.139, 20.478], [8.963, 1.312, 24.529], [10.26, 6.558, 24.157], [10.261, 10.058, 24.158], [7.597, 1.309, 23.053], [10.105, 8.574, 15.87], [9.017, 6.984, 15.503], [4.219, 3.153, 20.496], [2.808, 6.591, 18.767], [9.012, 10.058, 22.572], [3.714, 8.312, 24.532], [9.149, 2.961, 20.392], [0.308, 3.349, 19.32], [3.714, 4.816, 24.533], [2.348, 4.812, 23.057], [1.717, 4.793, 18.92], [10.458, 1.263, 20.73], [0.904, 4.809, 24.579], [3.714, 1.312, 24.532], [8.964, 4.811, 24.53], [1.235, 6.561, 22.768], [5.656, 7.885, 17.162], [9.014, 3.059, 22.571], [6.157, 8.308, 24.577], [10.23, 0.116, 18.524], [6.485, 3.059, 22.768], [6.719, 1.212, 16.997], [5.011, 10.058, 24.158], [7.216, 6.676, 16.231], [7.82, 8.328, 20.853], [6.156, 1.309, 24.58], [2.858, 2.993, 18.943], [1.234, 3.059, 22.77], [1.235, 10.061, 22.769], [7.598, 4.809, 23.054], [7.832, 1.377, 20.97], [2.347, 1.31, 23.057], [8.966, 6.657, 20.295], [7.798, 6.832, 18.595], [7.597, 8.31, 23.054], [3.959, 10.026, 20.426], [6.855, 4.834, 16.117], [2.545, 9.726, 18.931], [3.763, 10.06, 22.573], [5.011, 6.558, 24.157], [6.484, 6.559, 22.766], [3.763, 6.562, 22.573], [5.143, 1.254, 20.759], [0.938, 8.264, 17.272], [0.906, 8.31, 24.581], [9.781, 0.173, 15.58], [2.572, 1.16, 20.83], [8.554, 0.507, 17.176], [2.62, 4.736, 20.851], [5.341, 4.697, 20.706], [0.906, 1.308, 24.581], [8.278, 9.032, 16.929], [6.156, 4.808, 24.579], [2.632, 8.31, 20.965], [2.222, 1.149, 17.361], [1.547, 2.534, 15.146], [4.216, 0.408, 13.338], [5.753, 4.23, 14.328], [7.8, 10.47, 12.449], [4.171, 5.589, 13.007], [0.313, 1.366, 13.957], [4.202, 0.139, 15.572], [2.49, 9.163, 12.123], [7.74, 10.196, 19.057], [5.367, 2.905, 18.726], [4.225, 6.458, 20.49], [4.431, 1.919, 16.981], [3.933, 3.549, 15.64], [3.817, 9.175, 17.007], [1.137, 8.697, 14.415], [8.802, 9.754, 11.127], [8.35, 4.797, 20.79], [9.225, 8.096, 12.421], [1.364, 1.348, 19.046], [0.234, 6.159, 19.416], [5.2, 2.349, 13.0], [8.397, 2.232, 18.684], [5.22, 8.392, 20.121]]}, "structure_after_r2SCAN": {"cell_angstrom": [10.5, 10.5, 30.0], "elements": "O Si O Si O O O O O O Si O Si O O O O Si O Si O O O Si O O Si O O O O Si Si Si O O Si O Si O O O O O O O Si Si Si O Si O Si Si O Si O O O O Si O Si Si O O O O O O Si O O Hf O O Hf Hf Hf Hf O Hf O O Hf O Hf Hf Hf Hf O Hf O O O Hf O O Hf Hf O O O O O O O O O O O Hf Hf O O O O O Hf O Hf Hf O Hf Hf O O O Hf O O O O O O O Hf O O O O O O O O Eu Eu O O Eu O O O O Eu Eu O Eu O U O O U O O O O", "tags": "01110011101001001010010001100110000011100011000111010000011110111111101121121222211212222111122112211222212212121121222121121112222112111112121111111111111111111111111", "positions_angstrom": [[3.092, 1.121, 7.785], [1.854, 10.04, 11.408], [5.355, 6.166, 9.863], [6.396, 7.143, 10.612], [2.183, 6.984, 5.994], [3.866, 6.94, 8.034], [1.767, 2.445, 9.591], [7.694, 6.301, 11.067], [4.192, 2.846, 10.44], [9.058, 6.115, 8.703], [5.04, 6.772, 13.225], [5.565, 9.463, 7.627], [1.804, 0.98, 8.75], [10.449, 6.297, 10.788], [3.583, 2.873, 5.971], [0.832, 9.074, 6.632], [8.675, 0.888, 10.076], [8.568, 6.41, 7.193], [1.957, 10.295, 9.813], [7.041, 9.083, 8.188], [3.903, 4.361, 8.268], [5.619, 7.678, 11.968], [1.005, 6.893, 8.305], [4.42, 4.039, 6.754], [9.868, 6.897, 6.303], [9.433, 5.086, 12.764], [5.402, 1.964, 11.087], [9.535, 0.22, 5.624], [8.294, 2.97, 8.254], [2.661, 0.438, 12.477], [3.787, 7.701, 13.798], [8.001, 0.454, 6.157], [0.483, 0.132, 6.359], [3.167, 1.306, 6.18], [6.786, 10.088, 5.419], [8.024, 4.979, 6.57], [2.69, 4.911, 12.891], [9.771, 8.55, 9.648], [9.182, 6.34, 11.828], [7.524, 7.674, 7.434], [7.779, 2.079, 5.978], [0.487, 0.898, 7.806], [6.91, 8.536, 9.778], [10.215, 2.523, 13.205], [7.997, 10.326, 7.686], [5.934, 3.531, 6.96], [3.774, 6.914, 6.39], [8.218, 2.488, 9.847], [2.725, 3.477, 10.434], [6.198, 6.368, 14.245], [7.532, 3.424, 6.902], [2.521, 4.564, 14.433], [3.947, 5.738, 9.141], [5.308, 9.598, 6.03], [4.627, 8.132, 5.678], [0.841, 7.464, 6.781], [4.285, 0.281, 5.612], [6.675, 2.607, 10.297], [5.302, 0.38, 10.882], [0.288, 10.241, 11.864], [9.145, 3.469, 12.512], [4.343, 5.45, 5.926], [10.265, 6.979, 9.366], [2.8, 3.415, 15.513], [9.167, 3.332, 10.84], [1.834, 6.266, 12.737], [2.247, 3.66, 11.987], [2.816, 5.169, 10.162], [7.681, 3.232, 13.019], [1.712, 0.873, 5.547], [2.23, 7.763, 13.129], [1.974, 3.828, 16.81], [3.888, 2.174, 22.325], [6.665, 7.806, 18.63], [10.394, 7.608, 20.035], [9.089, 7.421, 24.279], [1.561, 7.141, 18.988], [10.386, 2.17, 23.908], [2.474, 7.422, 22.807], [5.138, 2.17, 23.909], [6.609, 9.17, 22.517], [6.595, 0.583, 18.985], [5.194, 9.481, 18.383], [9.138, 5.669, 22.322], [9.303, 9.265, 20.234], [9.089, 0.423, 24.279], [10.386, 5.669, 23.907], [10.387, 9.169, 23.908], [7.723, 0.42, 22.804], [10.391, 8.112, 15.707], [9.427, 6.506, 15.255], [4.263, 2.218, 20.265], [2.901, 5.704, 18.6], [9.138, 9.169, 22.322], [3.84, 7.423, 24.283], [9.282, 2.095, 20.15], [0.397, 2.432, 18.992], [3.839, 3.927, 24.283], [2.473, 3.923, 22.808], [1.768, 3.943, 18.741], [10.59, 0.378, 20.471], [1.03, 3.92, 24.33], [3.839, 0.423, 24.282], [9.089, 3.922, 24.28], [1.361, 5.672, 22.518], [5.788, 7.225, 16.945], [9.14, 2.17, 22.321], [6.282, 7.419, 24.327], [10.343, -0.713, 18.255], [6.611, 2.17, 22.519], [6.765, 0.453, 16.791], [5.137, 9.169, 23.908], [7.601, 6.322, 16.059], [7.95, 7.497, 20.623], [6.282, 0.42, 24.33], [2.905, 2.054, 18.636], [1.36, 2.17, 22.52], [1.36, 9.172, 22.519], [7.724, 3.92, 22.804], [7.969, 0.503, 20.711], [2.473, 0.421, 22.808], [9.066, 5.845, 19.995], [7.968, 6.24, 18.278], [7.723, 7.421, 22.804], [4.086, 9.16, 20.246], [7.293, 4.487, 15.868], [2.648, 8.93, 18.794], [3.888, 9.171, 22.324], [5.137, 5.669, 23.908], [6.61, 5.67, 22.517], [3.889, 5.673, 22.323], [5.263, 0.372, 20.544], [1.332, 7.587, 16.985], [1.031, 7.42, 24.331], [10.031, -0.254, 15.485], [2.714, 0.338, 20.604], [8.626, -0.138, 16.946], [2.723, 3.798, 20.586], [5.46, 3.688, 20.564], [1.031, 0.419, 24.332], [8.467, 8.423, 16.512], [6.282, 3.919, 24.33], [2.728, 7.428, 20.716], [2.345, 0.119, 17.052], [2.425, 1.937, 15.069], [4.827, -0.06, 13.028], [6.062, 3.909, 14.191], [7.763, 10.267, 12.532], [4.331, 5.35, 12.734], [0.826, 0.914, 14.005], [4.464, -0.51, 15.249], [2.376, 8.509, 11.682], [7.876, 9.382, 18.771], [5.416, 2.037, 18.538], [4.426, 5.526, 20.24], [4.433, 1.253, 16.668], [4.422, 3.291, 15.72], [3.8, 8.466, 16.628], [1.294, 8.515, 14.182], [8.838, 9.646, 11.181], [8.525, 3.958, 20.488], [9.146, 7.899, 12.365], [1.502, 0.432, 18.802], [0.333, 5.327, 19.145], [5.263, 2.112, 12.734], [8.465, 1.436, 18.455], [5.356, 7.55, 20.068]]}, "run_times": ["melt and quench of 2 cells with the learned potential PET-MAD, 64 runs (167 atoms): 3,577 to 6,317 s each on 4 vCPUs (AMD EPYC, Intel Xeon).", "r²SCAN relaxation in VASP, 128 runs (167 atoms): 1,064 to 16,756 s each on 16 vCPUs (AMD EPYC, Intel Xeon).", "HSE06 single point in VASP, 4 runs (167 atoms): 1,799 to 2,546 s each on 16 vCPUs (AMD EPYC)."]}